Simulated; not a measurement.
{"step": "AlHF2* → AlF2* + H*", "face": "RuAl(110)", "about": "Part of a network of reactions for the thermal atomic layer deposition of RuAl on itself. The slab was cut from the crystal at rev-vdW-DF2's lattice (a = 2.993 Å), and is 6.3 Å thick, with its lowest 50% of atoms held and Al and Ru outermost. In rev-vdW-DF2 its surface energy is 42% above that of the lowest face that was tried, (100), at chemical potentials midway between those of the film's equilibria with its two neighbouring solids. In rev-vdW-DF2's tests of this slab with Cl, CO and an adatom, a finer k-mesh than the energies' moved an energy of adsorption by up to 0.007 eV (0.4%), a wider cell (where the site was the same) by 0.01 eV (0.6%), and more held layers by 0.05 eV (2.7%), where the percentages are of those energies' mean size. The clean slab has no moment in rev-vdW-DF2, but r²SCAN+rVV10 has a magnetic state that is 1 meV an atom lower, which isn't used.", "method": "Plane-wave PAW DFT in our DFT code. rev-vdW-DF2 made the structures and vibrations, from starts that learned potentials proposed, and r²SCAN+rVV10, optB88-vdW and RPBE are single points on those structures. optB88-vdW is close kin to rev-vdW-DF2, so their agreement shows little, and RPBE has no dispersion, so it binds large fragments too weakly. A star marks what is adsorbed. Each fragment is alone in its cell on a clean face, where a film that grows is crowded and rough. Energies are electronic, with no zero-point energy unless they say so. The slab is Al32Ru32, with its lowest 32 atoms held, in a cell of 1.01 nm² by 22.5 Å, with a dipole correction. Its k-mesh is 2×2 shifted for structures and 3×3 for energies, which are extrapolated from a Gaussian smearing of 0.2 eV. Each energy had a search for lower electronic states. rev-vdW-DF2's also tested for a magnet, and the other methods have spin only where it found one. Wavenumbers are with the slab held still, so by the reduced mass the stretch of a bond to one of its atoms is too low, by up to about half where that atom is much the lighter. Reactants and products are each at their lowest found, and apart, from runs that aren't among those timed here. Free molecules and solids were relaxed in rev-vdW-DF2 too, in cells and meshes of their own, and each method has one cutoff for them and the slab. Atoms count as bonded within 1.22 times the sum of their covalent radii plus 0.1 Å, and hollows of different stacking aren't told apart.", "search": "The learned potential PET-MAD began 18 scans and 40 guesses with the bonds half made, and refined the lowest, which it also tried at 24 other places. Another learned potential climbed from 32 copies of the lowest tops. DFT tried 2 of the lowest paths, and a lower one may exist. Moves between sites and conformers are taken to be faster than the step. One calculator jumped between all these structures, which is the likely cause of any warning on its trajectory's energy.", "known_errors": ["Against 15 barriers of small molecules on Ru, Rh, Ir and NiAl, derived from measurements (three are those of functionals that match molecular beams, one of them RPBE), the mean absolute error was 0.41 eV (46% of the mean size) in rev-vdW-DF2, 0.50 (55%) in r²SCAN+rVV10, 0.35 (39%) in optB88-vdW and 0.16 (18%) in RPBE. On average rev-vdW-DF2 put the 7 from the gas 0.56 eV (77%) too low, the 5 splittings on the surface 0.29 eV (31%) too low and the 3 recombinations 0.28 eV (22%) too high. In rev-vdW-DF2, 29 differences between them of over 0.2 eV (0.87 on average) were 58% off, and 86% had the right sign. So rev-vdW-DF2 missed our pass mark (0.2 eV and 25%, with differences under 50% off and 85% right in sign). RPBE met it. Trends between faces are barely tested. No measured case had a halogen, a precursor or a large ligand, or was on Mo or a silicide.", "In all 26 whole reactions that were checked against tabulated enthalpies (of metal halides, carbonyls and RuO₄), all four methods put the way from the gaseous precursor to the film too far uphill, by a mean 1.6 to 1.9 eV a molecule (47% to 57% of the mean size). Their spread doesn't show this error, and how it's shared among the steps is unknown.", "A random 162 steps were searched again on PET-MAD alone, about three times as hard and from another seed. In rev-vdW-DF2 its top was over 0.1 eV lower (about 14% of a typical barrier) in 24, and that much higher in 11. Only 10 of the lower ones were converged saddles that lead to the products, and those were at most 0.5 eV lower.", "As a test of the program alone, VASP made r²SCAN+rVV10 single points on the same structures for 1099 steps of smaller fragments without spin. Its barriers differed from our DFT code's by a mean 0.004 eV (0.6% of their mean size), and by at most 0.03."], "outcome": "The top is a saddle that was converged on DFT's forces, with a negative curvature along its mode. DFT relaxations from its two sides gave the structures before and after it. Those could stop at 0.05 eV/Å, so either may be a shelf and no true minimum.", "top_above_the_reactants_eV": {"rev-vdW-DF2": 0.09, "r²SCAN+rVV10": 0.1, "optB88-vdW": 0.11, "RPBE": 0.09, "range": "0.02 eV, of values near zero (0.02 eV without RPBE)"}, "top_above_the_free_molecule_eV": {"rev-vdW-DF2": -2.61, "r²SCAN+rVV10": -2.97, "optB88-vdW": -2.53, "RPBE": -2.0, "range": "0.97 eV, 38% of their mean size (0.44 eV without RPBE)", "signs": "agree"}, "reaction_energy_eV": {"rev-vdW-DF2": 0.15, "r²SCAN+rVV10": 0.16, "optB88-vdW": 0.17, "RPBE": 0.17, "range": "0.02 eV, 12% of their mean size (0.02 eV without RPBE)", "signs": "agree"}, "rates": {"about": "By transition-state theory, at kT/h over the highest in free energy of the top and the two sides, with no tunnelling, diffusion or count of equivalent paths. Where two fragments meet, a constant is per site, and is to be multiplied by both coverages. The adsorbate's atoms vibrate harmonically on a rigid slab, with imaginary modes and those under 50 cm⁻¹ raised to that, which understates the entropy of what is loosely bound.", "°C": [200, 300, 400], "forward": {"rev-vdW-DF2_zero_point_change_to_the_top_eV": -0.05, "rev-vdW-DF2_prefactor_over_the_top_at_300_°C_per_s": "1.4e+13", "log10_rate_constant_per_s": {"rev-vdW-DF2": [11.7, 12.0, 12.2], "r²SCAN+rVV10": [11.6, 11.9, 12.2], "optB88-vdW": [11.4, 11.8, 12.1], "RPBE": [11.5, 11.8, 12.1], "range": [0.3, 0.2, 0.1], "range_without_RPBE": [0.3, 0.2, 0.1]}}, "backward": "In every method its free energy only falls, so it's at the theory's ceiling of kT/h, about 1e13 per s.", "from_the_gas": {"about": "Of an ideal gas that is trapped at every collision, and then either leaves or takes this step, on 15 sites a nm².", "collisions_per_site_and_s_at_10_Pa": [9900.0, 9000.0, 8300.0], "log10_chance_per_collision": {"rev-vdW-DF2": [0.0, 0.0, 0.0], "r²SCAN+rVV10": [0.0, 0.0, 0.0], "optB88-vdW": [0.0, 0.0, 0.0], "RPBE": [0.0, 0.0, 0.0], "range": [0.0, 0.0, 0.0], "range_without_RPBE": [0.0, 0.0, 0.0]}}}, "in_rev-vdW-DF2": {"apart": {"AlHF2*": "Al to 2 Al and 2 Ru; F to 1 Al; H to 1 Ru", "AlF2*": "Al to 2 Al and 2 Ru; F to 1 Al", "H*": "H to 2 Ru"}, "along_the_path": {"before": {"eV_against_the_top_on_the_structures_mesh": -0.07, "parting_Al1–H4_Å": 1.94, "bonded": "Al to 2 Al and 2 Ru; F to 1 Al; H to 1 Ru"}, "top": {"eV_against_the_top_on_the_structures_mesh": 0.0, "parting_Al1–H4_Å": 2.52, "bonded": "Al to 2 Al and 2 Ru; F to 1 Al; H to 1 Ru"}, "after": {"eV_against_the_top_on_the_structures_mesh": -0.06, "parting_Al1–H4_Å": 3.04, "bonded": "Al to 2 Al and 2 Ru; F to 1 Al; H to 2 Ru"}}, "at_the_top": {"bonds_to_the_slab_Å": {"Al1–Ru(s)": [2.46, 2.62], "Al1–Al(s)": [2.72, 3.03], "F3–Al(s)": [1.99], "H4–Ru(s)": [1.68]}, "own_bonds_Å": {"Al1–F2": 1.66, "Al1–F3": 1.8}, "bader_charge_e": 0.05, "bader_charges_e": {"Al1": 2.14, "F2": -0.87, "F3": -0.94, "H4": -0.27}, "work_function_eV": {"clean": 4.91, "with_it": 5.58}, "d_band_centre_of_the_bonded_atoms_when_clean_eV": -0.83, "largest_move_of_a_slab_atom_Å": 0.15, "wavenumbers_cm-1": "401i 77 82 123 167 174 211 286 301 520 821 1676", "structure_Å": "Al1 0.00 0.00 2.00; F2 -0.62 0.32 3.50; F3 1.38 -1.15 2.13; H4 1.60 1.82 1.33; Al(s) -1.92 1.21 0.00; Al(s) 1.56 -1.24 0.14; Ru(s) -1.10 -1.24 -0.03; Ru(s) 0.68 1.30 0.03"}}, "notes": ["No barrier was sought between the gas and its adsorbed state.", "In rev-vdW-DF2, r²SCAN+rVV10, optB88-vdW, RPBE the top lies below the reactants or the products, so the barrier is only the rise to the higher of those."], "run_times": ["a search for a fragment's poses with the learned potential PET-MAD (68 atoms): 362 s on 16 vCPUs (AMD EPYC).", "a search for a step's saddles with the learned potential PET-MAD (68 atoms): 424 s on 16 vCPUs (Intel Xeon).", "rev-vdW-DF2 search for a saddle and its ends in our DFT code, with the learned potential PET-MAD choosing the steps (68 atoms): 322 s on 16 vCPUs (Intel Xeon).", "rev-vdW-DF2 relaxation of a slab in our DFT code (64 atoms): 22 s on 16 vCPUs (AMD EPYC).", "rev-vdW-DF2 single point on a slab in our DFT code, with a search for lower electronic states, 3 runs (64 to 68 atoms): 40 to 566 s each on 16 vCPUs (AMD EPYC, Intel Xeon).", "r²SCAN+rVV10 single point on a slab in our DFT code, with a search for lower electronic states, 2 runs (64 to 68 atoms): 60 to 88 s each on 16 vCPUs (AMD EPYC).", "optB88-vdW single point on a slab in our DFT code, with a search for lower electronic states, 2 runs (64 to 68 atoms): 32 to 61 s each on 16 vCPUs (AMD EPYC, Intel Xeon).", "RPBE single point on a slab in our DFT code, with a search for lower electronic states, 2 runs (64 to 68 atoms): 22 to 43 s each on 16 vCPUs (AMD EPYC, Intel Xeon).", "searches for saddles and their ends with a learned potential, and not DFT (68 atoms): 21 s on one shared H100.", "rev-vdW-DF2 force constants of an adsorbate by finite differences in our DFT code (68 atoms): 233 s on 16 vCPUs (AMD EPYC)."]}